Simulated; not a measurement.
{"material": "amorphous Hf₀.₇Ta₀.₃O₂.₁₅ on monolayer MoSe₂", "family": "amorphous insulators on monolayer channels", "design": {"channel": "MoSe2", "host": "Hf", "guest": "Ta", "share": 0.3, "nitrogen": 0}, "what": "one cell of amorphous Hf₀.₇Ta₀.₃O₂.₁₅", "formula": "Hf23Ta10O71", "method": "Quenched from the melt with the learned potential PET-MAD, which also gave the vibrations, and relaxed with its cell in r²SCAN (our DFT code). The gap with vibrations is from one snapshot, so its difference from the gap at rest is noisy. A gap is at Γ. It passes over one filled level for every 20 anions, and up to as many empty ones that are spread over fewer than ten atoms. The optical permittivity is from r²SCAN in VASP.", "check_against_measurements": {"summary": "This method failed its check, against 20 barriers for holes by photoemission on MoS₂ and WS₂ of one or more layers. A change of insulator was 1.31 eV off (root mean square), where 0.5 was allowed and predicting no change gives 1.28. The values were 1.0 eV off, and the worst, one each of TiO₂ and ZnO, 2.5 eV. Three changes of channel on silica were 0.95 eV off, against 0.57. Six conduction edges by internal photoemission were from 0.4 eV too low to 1.4 eV too high. These figures are from before hydrogen was tethered to the anions in the melt. The channel's gap, which the barrier for electrons subtracts, is unchecked, as are the density, the permittivity and the bonds.", "properties": {}}, "caveats": ["By our own rule, a cell is partly crystallised if its cations' strongest Bragg peak is over half a perfect crystal's. Glassy ones have 0.15 to 0.4 of it, and some lie between.", "The hybrid's gaps of these glasses can miss those of real films by about 2 eV either way. Silica's is 9.9 eV against a measured 8.9 (Afanas'ev and Stesmans, 2000)."], "quench_ps": 13.8, "partly_crystallised": false, "density_g_cm3": 7.931, "optical_permittivity_zz": 3.985, "gap_ev": {"r2scan": 4.508, "hse06": 5.483, "dielectric_dependent_pbe0": 6.261, "dielectric_dependent_pbe0_with_vibrations": 6.119}, "cations": {"Hf": {"anions_around": 6.217, "median_bond_angstrom": 2.104}, "Ta": {"anions_around": 5.3, "median_bond_angstrom": 1.938}}, "largest_force_left_ev_angstrom": 0.052, "structure_from_learned_potential": {"lattice_angstrom": [[11.416, 0.0, 0.0], [0.0, 11.416, 0.0], [0.0, 0.0, 11.416]], "sites_fractional": [["Hf", 0.1757, 0.9081, 0.2965], ["O", 0.8128, 0.3201, 0.8515], ["O", 0.976, 0.5755, 0.4059], ["Hf", 0.7634, 0.1479, 0.912], ["O", 0.6764, 0.297, 0.0533], ["O", 0.9201, 0.4042, 0.0894], ["O", 0.4467, 0.1241, 0.5224], ["O", 0.9337, 0.1667, 0.9947], ["O", 0.2301, 0.2194, 0.6063], ["O", 0.8067, 0.1016, 0.239], ["O", 0.2069, 0.939, 0.1068], ["O", 0.3129, 0.3276, 0.8031], ["O", 0.4834, 0.4135, 0.976], ["O", 0.5992, 0.2028, 0.8551], ["Ta", 0.9124, 0.3502, 0.6862], ["Hf", 0.0526, 0.033, 0.0414], ["O", 0.2227, 0.5288, 0.9128], ["O", 0.3442, 0.0836, 0.8061], ["Hf", 0.3408, 0.9807, 0.536], ["Hf", 0.2751, 0.4623, 0.2832], ["O", 0.8062, 0.4717, 0.6385], ["Hf", 0.087, 0.8308, 0.5903], ["Hf", 0.9898, 0.4508, 0.2633], ["O", 0.8138, 0.8609, 0.2968], ["O", 0.62, 0.9463, 0.2793], ["O", 0.1289, 0.4161, 0.3699], ["O", 0.5877, 0.4091, 0.2279], ["Ta", 0.5804, 0.5587, 0.3066], ["O", 0.451, 0.9729, 0.1042], ["O", 0.792, 0.7032, 0.4474], ["O", 0.2877, 0.032, 0.3625], ["O", 0.4834, 0.7209, 0.0675], ["Hf", 0.3825, 0.7238, 0.407], ["Hf", 0.9312, 0.7394, 0.3225], ["O", 0.0754, 0.78, 0.2079], ["Ta", 0.6339, 0.6813, 0.0128], ["O", 0.422, 0.6766, 0.7681], ["O", 0.1376, 0.5064, 0.1599], ["Ta", 0.3628, 0.2639, 0.5231], ["Hf", 0.3048, 0.3856, 0.9642], ["O", 0.2474, 0.8307, 0.4714], ["Hf", 0.4994, 0.2852, 0.1291], ["Hf", 0.2491, 0.9243, 0.7981], ["Ta", 0.351, 0.8333, 0.0768], ["O", 0.6651, 0.0474, 0.0198], ["O", 0.3424, 0.3323, 0.3779], ["Hf", 0.7484, 0.4368, 0.132], ["O", 0.0193, 0.3961, 0.5725], ["O", 0.7023, 0.5222, 0.9777], ["Ta", 0.5354, 0.8105, 0.7385], ["Hf", 0.9888, 0.3294, 0.9401], ["Hf", 0.457, 0.0071, 0.2793], ["Hf", 0.8059, 0.5315, 0.4773], ["O", 0.238, 0.6074, 0.4024], ["O", 0.0273, 0.2447, 0.7729], ["O", 0.7251, 0.7998, 0.0631], ["O", 0.5521, 0.4806, 0.7538], ["O", 0.9976, 0.4647, 0.8126], ["O", 0.2425, 0.7062, 0.0682], ["O", 0.4093, 0.1955, 0.0089], ["O", 0.946, 0.9161, 0.636], ["O", 0.3397, 0.828, 0.2555], ["O", 0.4345, 0.3837, 0.5971], ["O", 0.9504, 0.0915, 0.4759], ["O", 0.6263, 0.7223, 0.8563], ["O", 0.1863, 0.979, 0.6361], ["O", 0.2364, 0.5294, 0.664], ["Ta", 0.0861, 0.6545, 0.0935], ["O", 0.4962, 0.1685, 0.2538], ["O", 0.6366, 0.5078, 0.4495], ["O", 0.3405, 0.3747, 0.1456], ["O", 0.437, 0.6231, 0.5421], ["O", 0.6809, 0.6051, 0.1807], ["O", 0.8084, 0.0564, 0.7757], ["O", 0.1568, 0.7786, 0.761], ["O", 0.3706, 0.8821, 0.9191], ["O", 0.9384, 0.6179, 0.1837], ["O", 0.0389, 0.8471, 0.4138], ["O", 0.4692, 0.897, 0.4415], ["O", 0.8149, 0.4479, 0.3093], ["O", 0.1301, 0.03, 0.8815], ["O", 0.5699, 0.953, 0.8085], ["Hf", 0.7529, 0.9534, 0.1481], ["Hf", 0.1145, 0.601, 0.798], ["O", 0.1555, 0.2757, 0.9654], ["O", 0.3893, 0.8828, 0.676], ["O", 0.0479, 0.655, 0.6155], ["O", 0.4162, 0.575, 0.2877], ["Hf", 0.6682, 0.8484, 0.4293], ["O", 0.0285, 0.6698, 0.9447], ["Hf", 0.622, 0.3848, 0.8755], ["Hf", 0.2036, 0.1981, 0.7856], ["Ta", 0.8483, 0.0485, 0.6133], ["Hf", 0.4869, 0.0633, 0.9246], ["O", 0.5625, 0.7208, 0.3558], ["O", 0.979, 0.2751, 0.2837], ["O", 0.062, 0.0434, 0.2356], ["O", 0.7285, 0.9902, 0.5246], ["Hf", 0.123, 0.5285, 0.5159], ["O", 0.8366, 0.2229, 0.6164], ["O", 0.6191, 0.7968, 0.6031], ["Ta", 0.4122, 0.5399, 0.6776], ["Ta", 0.9434, 0.1255, 0.3179], ["O", 0.9147, 0.9432, 0.0645]]}, "structure_after_r2scan": {"lattice_angstrom": [[11.426, 0.183, 0.106], [0.183, 11.445, 0.291], [0.106, 0.291, 11.299]], "sites_fractional": [["Hf", 0.1732, 0.9005, 0.2887], ["O", 0.8303, 0.315, 0.862], ["O", 0.9776, 0.5804, 0.4065], ["Hf", 0.7873, 0.1388, 0.9322], ["O", 0.6877, 0.2948, 0.0588], ["O", 0.926, 0.4076, 0.0966], ["O", 0.434, 0.1185, 0.5237], ["O", 0.9594, 0.1794, 0.0039], ["O", 0.2298, 0.2519, 0.6104], ["O", 0.8, 0.1008, 0.2273], ["O", 0.2045, 0.931, 0.0988], ["O", 0.3384, 0.3559, 0.7931], ["O", 0.5029, 0.4206, 0.9738], ["O", 0.6211, 0.2099, 0.8554], ["Ta", 0.9087, 0.3417, 0.6936], ["Hf", 0.0478, 0.0253, 0.0345], ["O", 0.2349, 0.5438, 0.9081], ["O", 0.3431, 0.0913, 0.8104], ["Hf", 0.3363, 0.9756, 0.5215], ["Hf", 0.2749, 0.4687, 0.2797], ["O", 0.7895, 0.4622, 0.6685], ["Hf", 0.0872, 0.8353, 0.5863], ["Hf", 0.9907, 0.4485, 0.2731], ["O", 0.8078, 0.8631, 0.3006], ["O", 0.6091, 0.9362, 0.2716], ["O", 0.1327, 0.4149, 0.3785], ["O", 0.5962, 0.3973, 0.2419], ["Ta", 0.5898, 0.545, 0.3236], ["O", 0.44, 0.9666, 0.0796], ["O", 0.7904, 0.6994, 0.4575], ["O", 0.28, 0.0262, 0.346], ["O", 0.4889, 0.7174, 0.0696], ["Hf", 0.3834, 0.7149, 0.4069], ["Hf", 0.9283, 0.7392, 0.3247], ["O", 0.056, 0.7937, 0.1937], ["Ta", 0.6421, 0.6783, 0.0186], ["O", 0.4204, 0.6601, 0.7654], ["O", 0.1335, 0.5007, 0.1605], ["Ta", 0.3645, 0.2677, 0.5168], ["Hf", 0.3236, 0.4022, 0.9638], ["O", 0.2449, 0.8253, 0.4697], ["Hf", 0.5096, 0.2893, 0.1308], ["Hf", 0.2428, 0.9363, 0.7887], ["Ta", 0.3482, 0.8213, 0.0675], ["O", 0.6558, 0.0533, 0.0236], ["O", 0.3392, 0.3238, 0.3646], ["Hf", 0.7534, 0.4311, 0.1395], ["O", 0.9823, 0.4196, 0.561], ["O", 0.7164, 0.521, 0.9812], ["Ta", 0.5198, 0.8001, 0.7465], ["Hf", 0.0024, 0.3458, 0.9461], ["Hf", 0.4459, 0.9964, 0.2573], ["Hf", 0.8158, 0.5267, 0.4989], ["O", 0.2303, 0.6109, 0.3925], ["O", 0.0426, 0.262, 0.7749], ["O", 0.729, 0.7986, 0.0626], ["O", 0.5554, 0.4683, 0.746], ["O", 0.0024, 0.4787, 0.818], ["O", 0.2468, 0.6906, 0.1013], ["O", 0.4191, 0.2119, 0.0043], ["O", 0.9408, 0.9151, 0.6399], ["O", 0.3414, 0.8251, 0.2516], ["O", 0.4435, 0.3851, 0.5759], ["O", 0.9296, 0.0812, 0.468], ["O", 0.6252, 0.713, 0.8579], ["O", 0.1819, 0.9866, 0.6207], ["O", 0.2273, 0.5246, 0.6624], ["Ta", 0.0841, 0.6587, 0.0976], ["O", 0.491, 0.1564, 0.243], ["O", 0.6476, 0.499, 0.4701], ["O", 0.3544, 0.3915, 0.1423], ["O", 0.4239, 0.6147, 0.5464], ["O", 0.6801, 0.596, 0.1846], ["O", 0.8076, 0.0577, 0.7852], ["O", 0.153, 0.7897, 0.7542], ["O", 0.3383, 0.8373, 0.905], ["O", 0.9386, 0.6194, 0.1876], ["O", 0.036, 0.8443, 0.4076], ["O", 0.4662, 0.889, 0.4338], ["O", 0.8166, 0.4524, 0.3217], ["O", 0.1277, 0.0405, 0.8776], ["O", 0.5471, 0.9403, 0.8231], ["Hf", 0.7428, 0.9489, 0.1487], ["Hf", 0.1169, 0.6114, 0.7946], ["O", 0.1754, 0.2986, 0.9569], ["O", 0.3833, 0.8871, 0.6733], ["O", 0.0487, 0.6621, 0.613], ["O", 0.4251, 0.5602, 0.3054], ["Hf", 0.6593, 0.842, 0.4348], ["O", 0.0371, 0.6834, 0.9454], ["Hf", 0.6445, 0.3888, 0.8719], ["Hf", 0.222, 0.2252, 0.791], ["Ta", 0.8367, 0.0418, 0.6172], ["Hf", 0.5031, 0.0833, 0.917], ["O", 0.567, 0.7087, 0.3621], ["O", 0.9752, 0.2721, 0.2899], ["O", 0.0534, 0.037, 0.2266], ["O", 0.7183, 0.9814, 0.5335], ["Hf", 0.1216, 0.5301, 0.5165], ["O", 0.8444, 0.2188, 0.6211], ["O", 0.6043, 0.7909, 0.6088], ["Ta", 0.4079, 0.5191, 0.6856], ["Ta", 0.9339, 0.1215, 0.3089], ["O", 0.8852, 0.9765, 0.0293]]}, "run_times": ["r²SCAN and HSE06 on the channel in our DFT code, 2 runs (3 to 12 atoms): 10 to 58 s each on 16 vCPUs (AMD EPYC).", "melt, quench and vibrations of the glass with PET-MAD, 6 runs (104 atoms): 1,465 to 3,469 s each on 4 vCPUs (AMD EPYC, Intel Xeon).", "r²SCAN relaxation of the glass in our DFT code, 6 runs (104 atoms): 164 to 480 s each on 16 vCPUs (AMD EPYC).", "levels of the glass in our DFT code, once with HSE06 and twice with dielectric-dependent PBE0, 6 runs (104 atoms): 425 to 805 s each on 16 vCPUs (AMD EPYC, Intel Xeon).", "melt and quench of the film with PET-MAD, 16 runs (138 atoms): 1,386 to 2,705 s each on 4 vCPUs (AMD EPYC, Intel Xeon).", "relaxation of the sheet on the film with PET-MAD and D3, 16 runs (174 atoms): 531 to 1,903 s each on 4 vCPUs (AMD EPYC).", "r²SCAN+rVV10 relaxation of the stack in our DFT code, 16 runs (174 atoms): 108 to 209 s each on 16 vCPUs (AMD EPYC, Intel Xeon)."]}